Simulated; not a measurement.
{"formula": "CuSiF6·4H2O", "space_group": "P2_1/c", "property": "band gap", "method": {"name": "HSE06, without phonons or spin–orbit coupling", "program": "dft", "known_error": "In our tests on nine magnetic oxides of copper, HSE06's gap was always wider than the measured one, by 1.4 eV on average."}, "notes": ["The least direct gap is taken within one spin.", "Excitations within a partly filled d shell can absorb light far below this gap.", "Coordinates of k are in the reciprocal axes of the conventional cell.", "The remaining notes are on the crystal's structure and ground state.", "r²SCAN+rVV10 can choose the wrong magnetic order, or give one to a crystal that really has none."], "caution": "The crystal's structure or ground state is in some doubt; see the notes after the results.", "structure": {"cell": {"a": 6.226, "b": 9.243, "c": 6.38, "beta": 110.99}, "sites": [["Cu", "2a", 0, 0, 0], ["H", "4e", 0.0236, 0.216, 0.2668], ["H", "4e", 0.2073, 0.7231, 0.4416], ["H", "4e", 0.2534, 0.097, 0.7962], ["H", "4e", 0.3329, 0.1587, 0.0486], ["Si", "2d", 0.5, 0, 0.5], ["O", "4e", 0.0944, 0.657, 0.3433], ["O", "4e", 0.2, 0.1337, 0.915], ["F", "4e", 0.2744, 0.0689, 0.5563], ["F", "4e", 0.3157, 0.5857, 0.7734], ["F", "4e", 0.4993, 0.1481, 0.3413]], "relaxed_in": "r²SCAN+rVV10", "starting_structure": "a calculated one from the Materials Project"}, "values": {"band_gap_eV": 5.11, "gap_type": "indirect, but nearly direct", "valence_top_at": "zone-boundary point k = (0.5, 0, 0)", "conduction_bottom_at": "zone-boundary point k = (0.5, 0.5, −0.5)", "least_direct_gap_eV": 5.13, "least_direct_gap_at": "zone-boundary point k = (0.5, 0, 0)", "sizes_of_the_largest_moments_within_atomic_spheres_μB": {"Cu": 0.81}}, "ground_state": {"method": "r²SCAN+rVV10", "program": "dft", "energy_above_hull_meV_per_atom": 0, "band_gap_eV": 1.79, "magnetic_order": "ferromagnetic", "kind_of_order_is_decided_in_this_method": false}, "notes_on_the_results": {"notes": ["Both edges belong to the minority spin.", "The remaining notes are on the crystal's structure and ground state.", "The magnetic order is undecided, since the lowest states are too close to rank with confidence."]}, "run_times": {"this_property": ["HSE06 single point with band energies (40 atoms, 24 k-points, bands at 4 k-points, spin-polarised): 79 s on 16 vCPUs (AMD EPYC)."]}}